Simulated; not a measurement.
{"formula": "IrGe2", "space_group": "I4/mcm", "property": "electric field gradients and quadrupole couplings", "method": {"name": "r²SCAN", "program": "dft", "known_error": "These runs use's own PAW data, which differ from the ground state's."}, "notes": ["The gradients are for atoms at rest. Vzz is the tensor's principal value of largest size. A coupling is the size of eQVzz/h, for the isotope's tabulated quadrupole moment Q (Stone, IAEA, INDC(NDS)-0833, 2021).", "Spin–orbit coupling is left out, which can move the gradients at and beside Ir. In our tests it moved some heavy elements' by next to nothing, and Bi's in Bi₂Se₃ by over half."], "caution": "Some of these results are doubtful; see the notes after them.", "structure": {"cell": {"a": 5.865, "c": 5.543}, "sites": [["Ir", "4a", 0, 0, 0.25], ["Ge", "8h", 0.1509, 0.6509, 0]], "relaxed_in": "r²SCAN", "starting_structure": "a guess, made by putting other elements into a known structure and scaling its cell"}, "values": {"sites": {"Ir": {"Vzz_1e21_V_per_m2": -3.57, "asymmetry": 0.0, "Vzz_axis": "along c (towards a neighbouring Ir)", "isotope": "191Ir", "quadrupole_coupling_size_MHz": 70.4, "highest_NQR_line_MHz": 35.2}, "Ge": {"Vzz_1e21_V_per_m2": 5.53, "asymmetry": 0.08, "isotope": "73Ge", "quadrupole_coupling_size_MHz": 26.2, "highest_NQR_line_MHz": 4.36}}}, "ground_state": {"method": "r²SCAN", "program": "dft", "energy_above_hull_meV_per_atom": 152, "magnetic_order": "none"}, "notes_on_the_results": {"notes": ["By Löwdin's projections in the DFT code, Ir's d orbitals hold 8.06 electrons, and dxy + dx²−y² − (dxz + dyz)/2 − dz² is +0.05, with z along the axis of Vzz. These counts move charge from anions to cations, so they compare only between sites with like neighbours, and to about 0.03 electron. A positive imbalance makes Vzz more positive, but uneven p orbitals, which aren't counted, often outweigh it.", "The gradient at Ir is less sure than the known error says.", "At Ge, a coarser mesh of k-points may change the gradient by up to a quarter, or by 0.04 × 10²¹ V/m² where it is small.", "The remaining notes are on the crystal's structure and ground state.", "Another structure of this formula, one built by analogy in space group Cmce, lies 110 meV per atom below the crystal."]}, "run_times": {"this_property": ["r²SCAN single point with electric field gradients (6 atoms, 4,000 k-points): 46 s on 4 vCPUs (Intel Xeon).", "r²SCAN single point with electric field gradients on a coarser k-mesh as a check (6 atoms, 1,944 k-points): 13 s on 4 vCPUs (Intel Xeon).", "r²SCAN single point (6 atoms, 864 k-points): 6 s on 4 vCPUs (AMD EPYC).", "Together these used 4.3 vCPU-minutes."]}}